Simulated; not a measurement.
{"title": "Bi (second layer) + Si (top layer) → Bi (top layer) + Si (second layer), on Si(001)-2×1, strained by −1.5% in its plane", "sort": "direct exchange between the top two layers", "process": "epitaxy on Si from the vapour, or its doping, pretreatment or contamination", "equation": "Bi (second layer) + Si (top layer) → Bi (top layer) + Si (second layer)", "surface": "Si(001)-2×1, strained by −1.5% in its plane: rows of dimers, eight to a cell. It is clean.", "series": [{"series": "direct exchange between the top two layers, as the dopant changes (crystal: Si; face: (001)-2×1; cover: none; strain: strained by −1.5% in its plane)", "what_changes": "the dopant", "here": "Bi"}, {"series": "direct exchange between the top two layers, as the strain changes (dopant: Bi; crystal: Si; face: (001)-2×1; cover: none)", "what_changes": "the strain", "here": "strained by −1.5% in its plane"}], "method": {"slab": "The slab has 7 atomic layers, and was built, before its strain, at the bulk's r²SCAN+rVV10 lattice constants. Its lowest two layers are held, as is the underside's ending of H. The top's reconstruction and cover were chosen, and weren't tested against others. For this record DFT relaxed all but the 64 held atoms of the slab's 144 (BiSi₁₁₁H₃₂), in a periodic cell of 15.14 by 15.14 Å at 90° (2.29 nm²) that is 22.5 Å high.", "dft": "Plane-wave PAW DFT in our DFT code, with a cutoff of 510 eV (around which the plane waves fade out), the single k-point (0.25, 0.25), Gaussian smearing of 0.02 eV and a dipole correction. Structures were converged on r²SCAN+rVV10's own forces, to 0.03 eV/Å unless a doubt says otherwise, by our optimiser, in which a learned potential only chooses the next point. Each energy is then a single point with a search for lower electronic states, magnetic ones included. The values in HSE06-D3(BJ), rev-vdW-DF2 and RPBE are such single points on r²SCAN+rVV10's structures, and not those methods' own minima or saddles. RPBE has no dispersion term, so can put a state that dispersion binds, as it does a large adsorbed molecule, far too high.", "search": "Paths were searched with the potential PET-MAD (PET-MAD-S 1.6, learned from r²SCAN without spin), with D3(BJ) added. It relaxed 32 chains of images to 2 given ends, and found 32 paths, repeats included. 3 of the lowest paths were then tried in DFT. The record gives one that runs downhill from the gas if there is one, and otherwise the lowest, preferring those without side reactions. Each saddle has a negative curvature in DFT, and was followed down on both sides. A lower path, or another reaction altogether, may exist.", "zero_point_terms": "They are harmonic, from the vibrations of 7 atoms at and around the reacting bonds, with all the others held. Each is for r²SCAN+rVV10's own states, and needn't suit a method whose value is between others.", "warnings": "The optimiser's points go through the program's interface for dynamics, which can warn of a trajectory's energy whenever the search jumps to an unrelated structure. A real change of electronic state at a given structure shows against its single point, and is then listed as a doubt."}, "known_errors": ["This sort of step hasn't been checked against measurements. Where 17 of our saddles' energies from the gas were set against experiments, mostly for small molecules on silicon and metals, r²SCAN+rVV10 was off by 0.38 eV on average (70% of their mean size), and too low in 16. On the same structures the error was 0.30 eV (55%) in rev-vdW-DF2, 0.28 eV (51%) in RPBE.", "In 94 random steps of this kind, a second search with two to four times the tries found a path more than 0.1 eV lower, or one with no barrier, in 6, where barriers averaged 1.0 eV. Six slower ones hadn't ended, and neither search can find a mechanism that wasn't among its routes.", "On our structures, mostly of non-metals, VASP's single points repeated 133 of r²SCAN+rVV10's barriers to 0.008 eV on average (1% of their mean size), and 159 reaction energies to 0.012 eV (1%). A finer k-mesh moved such values by under 0.01 eV on average (under 1%), and by 0.17 eV at most.", "Energies are electronic ones, extrapolated to no smearing, with no zero-point, thermal or entropy terms and no spin–orbit coupling. They hold for this slab and coverage, and the slab's size wasn't varied for this case."], "reacting_bonds": {"site_and_mechanism": "the two bonded atoms swap places directly, with no adatom or vacancy to help"}, "outcome": "4 saddles were found on the path.", "values": [{"quantity": "barrier", "definition": "The energy of saddle 3 less that of intermediate 2. It's the path's largest rise from a minimum to a later saddle.", "eV": {"r²SCAN+rVV10": 0.57, "HSE06-D3(BJ)": 0.67, "rev-vdW-DF2": 0.46, "RPBE": 0.42}, "agreement": "The slab's 3 methods with dispersion span 0.21 eV, or 37% of r²SCAN+rVV10's value.", "zero_point_term_to_add_eV": {"r²SCAN+rVV10": -0.03}}, {"quantity": "reverse barrier", "definition": "The energy of saddle 1 less that of the path's end. It's the largest such rise on the way back from the path's end. In RPBE, another of the path's saddles or minima gives a larger value, which is the one given.", "eV": {"r²SCAN+rVV10": 2.0, "HSE06-D3(BJ)": 2.06, "rev-vdW-DF2": 1.72, "RPBE": 1.75}, "agreement": "The slab's 3 methods with dispersion span 0.34 eV, or 17% of r²SCAN+rVV10's value.", "zero_point_term_to_add_eV": {"r²SCAN+rVV10": -0.04}}, {"quantity": "reaction energy", "definition": "The energy of the path's end less that of the surface before the step. It's negative where the step releases energy. The product is the minimum in which this path ends, and may not be the lowest.", "eV": {"r²SCAN+rVV10": -1.7, "HSE06-D3(BJ)": -1.61, "rev-vdW-DF2": -1.56, "RPBE": -1.6}, "agreement": "The slab's 3 methods with dispersion agree on the sign, and span 0.14 eV, or 8% of r²SCAN+rVV10's value. RPBE, without dispersion, has the same sign as r²SCAN+rVV10.", "zero_point_term_to_add_eV": {"r²SCAN+rVV10": 0.02}}], "rate_constants": {"about": "log₁₀ of rates in s⁻¹ over one saddle at one site, by harmonic transition-state theory. Each takes its method's energies, and r²SCAN+rVV10's quantum vibrations of the atoms that the zero-point terms cover, with those under 50 cm⁻¹ raised to that. The spread is that of the methods with dispersion. It isn't the whole error, since tunnelling, other paths, anharmonic motion and the other atoms' entropy are left out. None is given where a barrier is too low for the theory, or from a molecule that the method binds by under 3kT. They haven't been checked against measurements, and aren't rates of growth or etching.", "tables": [{"of": "From intermediate 2 over saddle 3.", "rates": [{"celsius": 400, "log10_per_second": {"r²SCAN+rVV10": 9.1, "HSE06-D3(BJ)": 8.3, "rev-vdW-DF2": 9.9, "RPBE": 10.2}, "spread_in_decades": 1.6}, {"celsius": 600, "log10_per_second": {"r²SCAN+rVV10": 10.1, "HSE06-D3(BJ)": 9.5, "rev-vdW-DF2": 10.7, "RPBE": 10.9}, "spread_in_decades": 1.2}, {"celsius": 800, "log10_per_second": {"r²SCAN+rVV10": 10.7, "HSE06-D3(BJ)": 10.2, "rev-vdW-DF2": 11.2, "RPBE": 11.4}, "spread_in_decades": 1.0}, {"celsius": 1000, "log10_per_second": {"r²SCAN+rVV10": 11.1, "HSE06-D3(BJ)": 10.7, "rev-vdW-DF2": 11.5, "RPBE": 11.7}, "spread_in_decades": 0.8}]}, {"of": "Backwards from the path's end over saddle 1.", "rates": [{"celsius": 400, "log10_per_second": {"r²SCAN+rVV10": -1.9, "HSE06-D3(BJ)": -2.3, "rev-vdW-DF2": 0.2, "RPBE": 0.2}, "spread_in_decades": 2.5}, {"celsius": 600, "log10_per_second": {"r²SCAN+rVV10": 1.6, "HSE06-D3(BJ)": 1.2, "rev-vdW-DF2": 3.2, "RPBE": 3.1}, "spread_in_decades": 2.0}, {"celsius": 800, "log10_per_second": {"r²SCAN+rVV10": 3.7, "HSE06-D3(BJ)": 3.4, "rev-vdW-DF2": 5.0, "RPBE": 5.0}, "spread_in_decades": 1.6}, {"celsius": 1000, "log10_per_second": {"r²SCAN+rVV10": 5.2, "HSE06-D3(BJ)": 5.0, "rev-vdW-DF2": 6.3, "RPBE": 6.3}, "spread_in_decades": 1.3}]}]}, "notes": ["Where two minima follow each other on the path, the saddle between them wasn't located. They can differ in conformation or in bonding.", "HSE06-D3(BJ)'s values are less sure, since the program warned of the surface before the step, saddle 1, intermediate 1, saddle 2, intermediate 2, saddle 3, saddle 4 and the path's end (dispersion reference change, gap may close)."], "states": {"about": "All of these are r²SCAN+rVV10's, unless a key names another method. An atom's number is its place in the cell, and a bonded neighbour is any atom within about 1.3 times the sum of the covalent radii, which at a saddle can be a mere contact. Energies count from the surface before the step, with any arriving gas far away. An imaginary wavenumber is from DFT's curvature along a direction that the optimiser's model gave, so its size is a lower limit. Bader's charges are left out where their basins were doubtful, and on a slab with covalent bonds between like atoms, where their signs can mislead. Löwdin's are on another scale, and are too positive by the electrons that their orbitals miss, as their mean shows. Atoms' moments are Hirshfeld's. A slab's gap and edges are those of the whole thin slab at its k-points, surface states and underside included, so they aren't the material's own. Those points omit Γ, so they can overstate even the slab's gap, and serve only to compare states. The dipole is the whole cell's, and is positive where its positive end is on top.", "in_order": [{"state": "the surface before the step", "is": "a minimum", "energy_eV": 0.0, "bonded_neighbours_Å": {"Si7": "Si19 2.30, Si8 2.31, Bi23 2.62", "Bi23": "Si7 2.62, Si38 2.67, Si39 2.69, Si11 2.71"}, "loewdin_charges_e": {"Si7": 0.21, "Bi23": 0.29, "mean of all atoms": 0.04}, "moments_muB": {"cell": 1.0, "Si12": 0.53}, "gap_eV": {"r²SCAN+rVV10": 0.41, "HSE06-D3(BJ)": 0.7}, "band_edges_from_the_vacuum_eV": {"r²SCAN+rVV10": {"highest_filled": -5.07, "lowest_empty": -4.66}, "HSE06-D3(BJ)": {"highest_filled": -5.15, "lowest_empty": -4.45}}, "dipole_e_Å": -0.35}, {"state": "the path's start", "is": "a minimum", "energy_eV": 0.0}, {"state": "saddle 1", "is": "a saddle", "energy_eV": 0.3, "imaginary_wavenumber_per_cm": 117, "bonded_neighbours_Å": {"Si7": "Si19 2.35, Si8 2.35, Si39 2.62, Bi23 2.61", "Bi23": "Si7 2.61, Si11 2.69, Si38 2.73, Si39 3.15"}, "loewdin_charges_e": {"Si7": 0.16, "Bi23": 0.32, "mean of all atoms": 0.04}, "moments_muB": {"cell": 1.0, "Si12": 0.24}, "gap_eV": {"r²SCAN+rVV10": 0.23, "HSE06-D3(BJ)": 0.47}, "dipole_e_Å": -0.34, "other_bonds_since_the_reactants": "Si7–Si39 formed"}, {"state": "intermediate 1", "is": "a minimum", "energy_eV": -0.27, "bonded_neighbours_Å": {"Si7": "Si19 2.37, Si8 2.38, Si39 2.41, Bi23 2.64", "Bi23": "Si7 2.64, Si11 2.69, Si38 2.78"}, "loewdin_charges_e": {"Si7": 0.06, "Bi23": 0.24, "mean of all atoms": 0.04}, "moments_muB": {"cell": 1.0, "Si8": 0.52}, "gap_eV": {"r²SCAN+rVV10": 0.66, "HSE06-D3(BJ)": 0.96}, "dipole_e_Å": -0.2, "other_bonds_since_the_reactants": "Si7–Si39 formed, and Bi23–Si39 parted"}, {"state": "saddle 2", "is": "a saddle", "energy_eV": -0.26, "imaginary_wavenumber_per_cm": 77, "bonded_neighbours_Å": {"Si7": "Si19 2.37, Si8 2.38, Si39 2.42, Bi23 2.64", "Bi23": "Si7 2.64, Si11 2.67, Si38 2.78"}, "loewdin_charges_e": {"Si7": 0.06, "Bi23": 0.25, "mean of all atoms": 0.04}, "moments_muB": {"cell": 1.0, "Si8": 0.49, "Si11": 0.19, "Si12": -0.11}, "gap_eV": {"r²SCAN+rVV10": 0.53, "HSE06-D3(BJ)": 0.79}, "dipole_e_Å": -0.17, "other_bonds_since_the_reactants": "Si7–Si39 formed, and Bi23–Si39 parted"}, {"state": "intermediate 2", "is": "a minimum", "energy_eV": -0.33, "bonded_neighbours_Å": {"Si7": "Si19 2.36, Si8 2.38, Si39 2.43, Bi23 2.65", "Bi23": "Si7 2.65, Si11 2.66, Si38 2.78"}, "loewdin_charges_e": {"Si7": 0.06, "Bi23": 0.23, "mean of all atoms": 0.04}, "moments_muB": {"cell": 1.0, "Si8": 0.51, "Si11": 0.16, "Si12": -0.13}, "gap_eV": {"r²SCAN+rVV10": 0.58, "HSE06-D3(BJ)": 0.92}, "dipole_e_Å": -0.14, "other_bonds_since_the_reactants": "Si7–Si39 formed, and Bi23–Si39 parted"}, {"state": "saddle 3", "is": "a saddle", "energy_eV": 0.23, "imaginary_wavenumber_per_cm": 146, "bonded_neighbours_Å": {"Si7": "Si19 2.41, Si39 2.41, Si8 2.63, Si38 2.70, Bi23 2.64", "Bi23": "Si11 2.59, Si7 2.64, Si38 3.15"}, "loewdin_charges_e": {"Si7": 0.05, "Bi23": 0.23, "mean of all atoms": 0.04}, "moments_muB": {"cell": 1.0, "Bi23": 0.34, "Si8": 0.22, "Si12": 0.11}, "gap_eV": {"r²SCAN+rVV10": 0.43, "HSE06-D3(BJ)": 0.65}, "dipole_e_Å": -0.11, "other_bonds_since_the_reactants": "Si7–Si38 and Si7–Si39 formed, and Bi23–Si39 parted"}, {"state": "intermediate 3", "is": "a minimum", "energy_eV": 0.01, "other_bonds_since_the_reactants": "Si7–Si38 and Si7–Si39 formed, and Si7–Si8, Bi23–Si38 and Bi23–Si39 parted"}, {"state": "intermediate 4", "is": "a minimum", "energy_eV": -0.33, "other_bonds_since_the_reactants": "Si7–Si38, Si7–Si39 and Si8–Bi23 formed, and Si7–Si8, Bi23–Si38 and Bi23–Si39 parted"}, {"state": "saddle 4", "is": "a saddle", "energy_eV": -0.08, "imaginary_wavenumber_per_cm": 108, "bonded_neighbours_Å": {"Si7": "Si39 2.35, Si38 2.37, Si11 2.56, Si19 2.91, Bi23 2.70", "Bi23": "Si7 2.70, Si11 2.78, Si8 2.84"}, "loewdin_charges_e": {"Si7": 0.0, "Bi23": 0.27, "mean of all atoms": 0.04}, "moments_muB": {"cell": 1.0, "Si15": 0.17, "Si19": 0.13}, "gap_eV": {"r²SCAN+rVV10": 0.29, "HSE06-D3(BJ)": 0.49}, "dipole_e_Å": -0.11, "other_bonds_since_the_reactants": "Si7–Si11, Si7–Si38, Si7–Si39 and Si8–Bi23 formed, and Si7–Si8, Bi23–Si38 and Bi23–Si39 parted"}, {"state": "the path's end", "is": "a minimum", "energy_eV": -1.7, "bonded_neighbours_Å": {"Si7": "Si39 2.33, Si38 2.36, Si11 2.37, Bi23 2.69", "Bi23": "Si19 2.69, Si7 2.69, Si8 2.73"}, "loewdin_charges_e": {"Si7": 0.04, "Bi23": 0.2, "mean of all atoms": 0.04}, "moments_muB": {"cell": 1.0, "Si8": 0.57}, "gap_eV": {"r²SCAN+rVV10": 0.74, "HSE06-D3(BJ)": 1.1}, "dipole_e_Å": -0.2, "other_bonds_since_the_reactants": "Si7–Si11, Si7–Si38, Si7–Si39, Si8–Bi23 and Si19–Bi23 formed, and Si7–Si8, Si7–Si19, Si11–Bi23, Bi23–Si38 and Bi23–Si39 parted"}]}, "structures": {"about": "Positions in Å of the reacting groups and the atoms that hold them, with the vacuum along +z. The slab is periodic in its plane, so two bonded atoms may be printed a cell apart. The minima and saddles are r²SCAN+rVV10's.", "the path's start": "Si7 8.75 3.58 14.73; Si8 10.94 3.76 15.40; Si11 8.36 7.90 15.72; Si19 7.69 1.71 13.90; Bi23 7.55 5.84 14.16; Si38 5.47 5.66 12.48; Si39 9.54 5.69 12.36", "saddle 1": "Si7 8.79 3.93 14.48; Si8 10.91 3.75 15.48; Si11 8.43 8.11 15.73; Si19 7.75 1.94 13.78; Bi23 7.18 5.97 14.68; Si38 5.55 5.70 12.50; Si39 9.44 5.53 12.52", "saddle 2": "Si7 8.40 4.23 14.28; Si8 10.60 3.79 15.08; Si11 8.35 7.86 15.30; Si19 7.70 2.03 13.75; Bi23 6.58 5.87 15.27; Si38 5.62 5.73 12.66; Si39 9.49 5.47 12.51", "saddle 3": "Si7 7.89 4.51 13.98; Si8 10.27 3.90 14.92; Si11 8.42 7.76 15.00; Si19 7.61 2.13 13.71; Bi23 6.60 6.06 15.70; Si38 5.77 5.58 12.70; Si39 9.49 5.56 12.52", "saddle 4": "Si7 7.70 5.05 13.72; Si8 11.18 4.01 15.50; Si11 8.34 7.23 14.90; Si19 7.65 2.14 13.72; Bi23 8.57 4.83 16.27; Si38 5.69 5.62 12.61; Si39 9.53 5.55 12.34", "the path's end": "Si7 7.67 5.78 13.88; Si8 10.66 3.79 15.11; Si11 8.10 7.59 15.36; Si19 7.67 1.79 13.88; Bi23 7.99 3.78 15.65; Si38 5.68 5.69 12.62; Si39 9.43 5.65 12.36"}, "run_times": ["r²SCAN+rVV10 relaxation in our DFT code, with the learned potential PET-MAD choosing the steps, 5 runs (144 atoms): 236 to 971 s each on 16 vCPUs (AMD EPYC).", "r²SCAN+rVV10 single point in our DFT code, with a search for lower electronic states, 15 runs (144 atoms): 120 to 1,120 s each on 16 vCPUs (AMD EPYC, Intel Xeon).", "search for the step's paths with the learned potential PET-MAD and D3(BJ) (144 atoms): 4,033 s on 16 vCPUs (AMD EPYC).", "r²SCAN+rVV10 search for saddles and their ends in our DFT code, with the learned potential PET-MAD choosing the steps (144 atoms): 7,685 s on 16 vCPUs (AMD EPYC).", "rev-vdW-DF2 single point in our DFT code, with a search for lower electronic states (144 atoms): 168 s on 16 vCPUs (Intel Xeon).", "RPBE single point in our DFT code, with a search for lower electronic states (144 atoms): 235 s on 16 vCPUs (Intel Xeon).", "HSE06-D3(BJ) single point in our DFT code, with a search for lower electronic states (144 atoms): 836 s on 16 vCPUs (Intel Xeon).", "rev-vdW-DF2 single points on 7 structures in our DFT code, with a search for lower electronic states (144 atoms): 2,085 s on 16 vCPUs (Intel Xeon).", "RPBE single points on 7 structures in our DFT code, with a search for lower electronic states (144 atoms): 1,280 s on 16 vCPUs (Intel Xeon).", "HSE06-D3(BJ) single points on 7 structures in our DFT code, with a search for lower electronic states (144 atoms): 9,244 s on 16 vCPUs (Intel Xeon).", "r²SCAN+rVV10 force constants by finite differences in our DFT code, 8 runs (144 atoms): 1,209 to 4,356 s each on 16 vCPUs (AMD EPYC, Intel Xeon)."]}